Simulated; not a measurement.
{"formula": "C30H32Cl2Cu2N6O2S2", "space_group": "C2/m", "property": "relaxed structure and formation energy", "method": {"name": "r²SCAN+rVV10", "program": "dft", "known_error": "On molecular and organic crystals with hydrogen in our tests, none with a Hubbard U, it put 14 formation energies 0.1 eV per atom below their measured enthalpies, and made volumes 5% too small, on average. Its competing phases and elements may have used any of our builds. Put on one zero, their energies agreed within 0.13 meV per atom in nine of ten, but about one magnetic run in fifty ended in another state."}, "notes": ["The hull is built from a list of measured and predicted phases of these elements, in the same method. Most of those were relaxed by a learned potential and then loosely by DFT, which in a few left the potential's cell as it was.", "In our tests the cohesive energies of 22 transition metals missed by 0.4 eV per atom on average, and a compound carries its elements' errors in proportion.", "The formation energy leaves out zero-point energy, which matters with so much hydrogen.", "An organic compound can lie far above the hull and still keep, since its bonds change only over high barriers.", "The groups are judged by their atoms' distances, and leave out bonds to metals.", "A label such as N1 counts that element's sites, in the structure's order.", "Our list of phases has no other structure of this formula, so none was compared.", "r²SCAN binds monovalent Cu in halides too weakly against divalent Cu and the metal, by 0.3 to 0.5 eV for each Cu atom in our tests against measurement. So it makes the real CuCl, CuBr and CuI unstable, and halides with less Cu too stable.", "r²SCAN+rVV10 puts Cu's and Ag's filled d levels too high, so such a compound's gap is typically 0.6 to 1.1 eV too narrow, and can close."], "structure": {"cell": {"a": 10.526, "b": 15.077, "c": 10.632, "beta": 119.71}, "sites": [["N", "4g", 0, 0.1871, 0], ["N", "8j", 0.011, 0.3275, 0.6623], ["H", "8j", 0.1168, 0.2271, 0.4726], ["H", "8j", 0.1026, 0.0796, 0.6486], ["H", "8j", 0.1293, 0.1394, 0.2827], ["H", "8j", 0.1345, 0.3438, 1.0194], ["H", "8j", 0.1397, 0.4192, 0.8178], ["H", "8j", 0.1527, 0.0798, 0.9209], ["H", "8j", 0.1959, 0.0851, 0.5443], ["H", "8j", 0.258, 0.1507, 0.7048], ["Cu", "4h", 0, 0.3969, 0.5], ["C", "4g", 0, 0.0927, 0], ["C", "8j", 0.0032, 0.2334, 0.8874], ["C", "8j", 0.0605, 0.2497, 0.3612], ["C", "8j", 0.0676, 0.2009, 0.2549], ["C", "8j", 0.079, 0.3137, 0.913], ["C", "8j", 0.0806, 0.3574, 0.7998], ["C", "8j", 0.0841, 0.0459, 0.9546], ["C", "8j", 0.2073, 0.0882, 0.652], ["O", "4i", 0.3313, 0, 0.8997], ["S", "4i", 0.3288, 0, 0.7577], ["Cl", "4i", 0.3027, 0, 0.3897]], "relaxed_in": "r²SCAN+rVV10", "before_relaxation": {"source": "a measured one from the Crystallography Open Database", "space_group": "C2/m", "cell": {"a": 10.738, "b": 15.15, "c": 10.734, "beta": 117.97}, "sites": [["N", "4g", 0, 0.1867, 0], ["N", "8j", 0.0094, 0.3243, 0.6629], ["H", "8j", 0.1112, 0.2278, 0.4491], ["H", "8j", 0.1167, 0.0757, 0.6658], ["H", "8j", 0.1206, 0.1489, 0.2717], ["H", "8j", 0.1257, 0.334, 0.9991], ["H", "8j", 0.1316, 0.405, 0.8146], ["H", "8j", 0.144, 0.0764, 0.9306], ["H", "8j", 0.1825, 0.0854, 0.5634], ["H", "8j", 0.2428, 0.1408, 0.7029], ["Cu", "4h", 0, 0.3988, 0.5], ["C", "4g", 0, 0.092, 0], ["C", "8j", 0.0029, 0.2331, 0.8865], ["C", "8j", 0.0624, 0.2492, 0.3574], ["C", "8j", 0.0693, 0.2011, 0.2517], ["C", "8j", 0.0771, 0.3106, 0.9087], ["C", "8j", 0.0792, 0.3534, 0.7969], ["C", "8j", 0.0861, 0.0459, 0.9585], ["C", "8j", 0.2025, 0.0851, 0.6604], ["O", "4i", 0.3419, 0, 0.8993], ["S", "4i", 0.3222, 0, 0.7504], ["Cl", "4i", 0.3028, 0, 0.3943]]}}, "values": {"formation_energy_eV_per_atom": -0.094, "energy_above_hull_meV_per_atom": 230, "cohesive_energy_eV_per_atom": 4.8, "band_gap_eV": 1.39, "gap_is_direct": false, "least_direct_gap_eV": 1.44, "density_g_per_cm3": 1.75, "volume_Å3_per_atom": 9.64, "magnetic_order": "none", "covalent_groups_of_non_metals_per_formula_unit": {"C26H20N6": 1, "C2H6OS": 2}, "dimensions_of_bonding": 2, "is_polar": false, "nearest_neighbours_Å": {"H–C": 1.08, "N–C": 1.35, "C–C": 1.38, "O–S": 1.5, "N–Cu": 1.97, "Cu–Cl": 2.39}, "neighbours": {"N1": "3 C (2 at 1.40 and 1 at 1.42 Å)", "N2": "2 C at 1.35 Å (116° apart) and 1 Cu at 1.97 Å", "H1, H2, H3, H4, H5, H6, H7 and H8": "1 C at 1.08 to 1.09 Å", "Cu": "2 N at 1.97 Å (116° apart) and 2 Cl at 2.39 Å [CuN₂Cl₂ tetrahedron, angles 99 to 116°]", "C1 and C2": "2 C at 1.39 to 1.40 Å and 1 N at 1.40 to 1.42 Å", "C3 and C6": "1 H at 1.08 Å, 1 N at 1.35 Å and 1 C at 1.38 Å (N–C–C 123 to 124°)", "C4, C5 and C7": "1 H at 1.08 to 1.09 Å and 2 C at 1.38 to 1.40 Å (C–C–C 119 to 120°)", "C8": "3 H at 1.09 Å and 1 S at 1.80 Å", "O": "1 S at 1.50 Å", "S": "1 O at 1.50 Å and 2 C at 1.80 Å", "Cl": "2 Cu at 2.39 Å (81° apart)"}, "shortest_distances_of_other_pairs_Å": {"Cu–Cu": 3.11}, "lowest_mixture_of_other_formulas": [{"formula": "C", "share_of_atoms": 0.373}, {"formula": "NH3·H2O", "space_group": "Pbca", "share_of_atoms": 0.184, "formation_energy_eV_per_atom": -0.675}, {"formula": "NH4Cl", "space_group": "P-43m", "share_of_atoms": 0.158, "formation_energy_eV_per_atom": -0.706, "structure_is_from": "the Materials Project"}, {"formula": "CH4", "space_group": "I-43m", "share_of_atoms": 0.11, "formation_energy_eV_per_atom": -0.258, "structure_is_from": "the Materials Project"}, {"formula": "(NH4)2S", "space_group": "Fm-3m", "share_of_atoms": 0.097, "formation_energy_eV_per_atom": -0.377, "structure_is_from": "OQMD"}, {"formula": "Cu3S2", "space_group": "P-42_1m", "share_of_atoms": 0.044, "formation_energy_eV_per_atom": -0.267, "structure_is_by_analogy": true}, {"formula": "NH3", "space_group": "P2_13", "share_of_atoms": 0.035, "formation_energy_eV_per_atom": -0.365, "structure_is_from": "the Materials Project"}], "energy_above_that_mixture_meV_per_atom": 230}, "measured": ["Measured at 298 K: a = 10.738 Å, b = 15.150 Å, c = 10.734 Å and β = 117.97° (Tang et al., RSC Advances, 2013; COD 7239187). The relaxed volume is 5.0% smaller. In the measured cell, the relaxed fractional coordinates put every atom but H within 0.14 Å of its measured place, and every H within 0.31 Å. A measured place of H is often rough, above all where it was found with X-rays, which hardly see H and put it too near the atom that it is bonded to."], "notes_on_the_results": {"notes": ["DFT reaches this structure both by itself and after a learned potential has taken the relaxation's first steps. No distortion of lower symmetry was looked for, except any that an order of spins or orbitals brings, so the crystal may be unstable against one.", "Through its 2 N and 2 Cl, Cu shares an edge with 1 Cu. That count leaves out C, O and S.", "The strongest bonds, judged by their lengths, form layers and separate C₂H₆OS groups, and the shortest contact between those is H–H at 2.29 Å. Between atoms other than H it is C–O at 3.02 Å.", "The formation energy is relative to N₂ molecules, H₂ molecules, fcc Cu, graphite, O₂ molecules, orthorhombic S₈ and Cl₂ molecules.", "No moments survive from a start with parallel spins.", "The band gap is indirect, from the zone-boundary point k = (0.5, 0.5, 0) to the zone-boundary point k = (0, 0, 0.5). The least direct gap lies at the zone-boundary point k = (0, 0, 0.5). Here k is in the reciprocal axes of the conventional cell."]}, "run_times": {"relaxation_and_ground_state": ["The learned potential PET-MAD, first guess at the structure, which DFT may not use (76 atoms): 46 s on 4 vCPUs (AMD EPYC).", "r²SCAN+rVV10 single point, 2 runs (76 atoms, 16 k-points, spin-polarised): 16 to 20 s each on 16 vCPUs (AMD EPYC).", "r²SCAN+rVV10 relaxation, 4 runs (76 atoms): from 15 s (16 k-points, 2 steps) to 49 s (16 k-points, 14 steps) on 16 vCPUs (AMD EPYC), summing to 2.0 min.", "r²SCAN+rVV10 single point with band energies, 3 runs (76 atoms, 16 k-points): from 18 s (bands at 15 k-points) to 39 s (bands at 68 k-points) on 16 vCPUs (AMD EPYC), summing to 90 s.", "Together these used 69 vCPU-minutes."]}}